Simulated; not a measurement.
{"formula": "ScTa2Ru5B2", "space_group": "Cmmm", "property": "Mössbauer parameters", "of": {"nucleus": "99Ru"}, "method": {"name": "r²SCAN", "program": "dft", "known_error": "In our tests its isomer shifts missed 11 measured ones by 0.06 mm/s on average, of a range of 1.9."}, "notes": ["The parameters are for atoms at rest. Velocities are for the γ ray of 89.4 keV. The coupling is eQVzz, for the excited level's tabulated quadrupole moment Q of +231 mb (Stone, IAEA, INDC(NDS)-0833, 2021). A site's number counts its element's sites in the structure's order.", "The isomer shift is against Ru metal, from the density at the nucleus by a straight line that is fitted to the measured shifts of 11 sites. Four of those are complex ions, which we calculated in salts of our own choice. We haven't compared this nucleus's calculated couplings with measured ones.", "Spin–orbit coupling is left out, which can move the gradients at and beside Ta. In our tests it moved some heavy elements' by next to nothing, and Bi's in Bi₂Se₃ by over half."], "values": {"sites": {"Ru1": {"isomer_shift_mm_per_s": -0.12, "quadrupole_coupling_mm_per_s": 0.7, "Vzz_1e21_V_per_m2": 8.97, "asymmetry": 0.75, "Vzz_axis": "along c"}, "Ru2": {"isomer_shift_mm_per_s": -0.13, "quadrupole_coupling_mm_per_s": -0.45, "Vzz_1e21_V_per_m2": -5.83, "asymmetry": 0.13, "Vzz_axis": "along a"}, "Ru3": {"isomer_shift_mm_per_s": -0.14, "quadrupole_coupling_mm_per_s": 0.14, "Vzz_1e21_V_per_m2": 1.86, "asymmetry": 0.19, "Vzz_axis": "along c"}, "Ru4": {"isomer_shift_mm_per_s": -0.13, "quadrupole_coupling_mm_per_s": -0.32, "Vzz_1e21_V_per_m2": -4.19, "asymmetry": 0.26, "Vzz_axis": "at 52° to its shortest bond (to B)"}}, "mean_isomer_shift_mm_per_s": -0.13}, "structure": {"cell": {"a": 13.273, "b": 13.261, "c": 3.051}, "sites": [["Sc", "4i", 0, 0.1747, 0], ["Ta", "4e", 0.25, 0.25, 0], ["Ta", "4g", 0.3238, 0, 0], ["Ru", "2c", 0.5, 0, 0.5], ["Ru", "2d", 0, 0, 0.5], ["Ru", "8q", 0.1077, 0.3281, 0.5], ["Ru", "8q", 0.1816, 0.1031, 0.5], ["B", "4g", 0.1194, 0, 0], ["B", "4i", 0, 0.3769, 0]], "relaxed_in": "r²SCAN", "starting_structure": "a guess, made by putting other elements into another crystal's structure, and relaxing or resizing it with learned potentials"}, "ground_state": {"method": "r²SCAN", "program": "dft", "energy_above_hull_meV_per_atom": 0, "magnetic_order": "none"}, "notes_on_the_results": {"notes": ["By Löwdin's projections, Ru1's d orbitals hold 7.24 electrons, and dxy + dx²−y² − (dxz + dyz)/2 − dz² is +0.10, with z along the axis of Vzz; Ru2's d orbitals hold 7.31 electrons, and dxy + dx²−y² − (dxz + dyz)/2 − dz² is +0.25, with z along the axis of Vzz; Ru4's d orbitals hold 7.30 electrons, and dxy + dx²−y² − (dxz + dyz)/2 − dz² is 0.00, with z along the axis of Vzz. These counts move charge from anions to cations, so they compare only between sites with like neighbours, and to about 0.03 electron. A positive imbalance makes Vzz more positive, but uneven p orbitals, which aren't counted, often outweigh it."]}, "run_times": {"this_property": ["r²SCAN single point with electric field gradients, 2 runs (20 atoms): 35 s (324 k-points) and 43 s (704 k-points) on 16 vCPUs (Intel Xeon).", "r²SCAN single point (20 atoms, 324 k-points): 55 s on 16 vCPUs (Intel Xeon).", "Together these used 35 vCPU-minutes."]}}